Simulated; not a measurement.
{"formula": "Y4ZnN2S", "space_group": "P-6m2", "property": "relaxed structure and formation energy", "method": {"name": "r²SCAN", "program": "dft", "known_error": "On compounds other than oxides and halides in our tests, it missed measured formation enthalpies by 0.06 eV per atom and volumes by 1.6% on average. Its competing phases and elements may have used any of our builds. Put on one zero, their energies agreed within 0.13 meV per atom in nine of ten, but about one magnetic run in fifty ended in another state."}, "notes": ["A learned potential took the relaxation's first steps, and DFT finished it. No distortion of lower symmetry was looked for, except any that an order of spins or orbitals brings, so the crystal may be unstable against one.", "The hull is built from a list of measured and predicted phases of these elements, in the same method. Most of those were relaxed by a learned potential and then loosely by DFT, which in a few left the potential's cell as it was.", "In our tests the cohesive energies of 22 transition metals missed by 0.4 eV per atom on average, and a compound carries its elements' errors in proportion.", "The states at the Fermi level are averaged over about 0.1 eV.", "A label such as Y1 counts that element's sites, in the structure's order.", "Our list of phases has no other structure of this formula, so none was compared."], "structure": {"cell": {"a": 3.587, "c": 13.501}, "sites": [["Y", "2g", 0, 0, 0.36], ["Y", "2h", "1/3", "2/3", 0.163], ["Zn", "1a", 0, 0, 0], ["N", "2i", "2/3", "1/3", 0.2706], ["S", "1d", "1/3", "2/3", 0.5]], "relaxed_in": "r²SCAN", "before_relaxation": {"source": "a calculated one from the Open Quantum Materials Database", "space_group": "P-6m2", "cell": {"a": 3.578, "c": 13.597}, "sites": [["Y", "2g", 0, 0, 0.3609], ["Y", "2h", "1/3", "2/3", 0.1643], ["Zn", "1a", 0, 0, 0], ["N", "2i", "2/3", "1/3", 0.2692], ["S", "1d", "1/3", "2/3", 0.5]]}}, "values": {"formation_energy_eV_per_atom": -1.538, "energy_above_hull_meV_per_atom": 113, "cohesive_energy_eV_per_atom": 5.35, "band_gap_eV": 0.0, "states_at_fermi_level_per_eV_per_atom": 0.28, "unenhanced_sommerfeld_coefficient_mJ_per_K2_per_mol_of_atoms": 0.66, "density_g_per_cm3": 5.31, "volume_Å3_per_atom": 18.8, "magnetic_order": "none", "dimensions_of_bonding": 3, "is_polar": false, "nearest_neighbours_Å": {"Y–N": 2.4, "Y–S": 2.8, "Y–Zn": 3.02}, "neighbours": {"Y1": "3 N at 2.40 Å, 3 S at 2.80 Å and 9 Y (3 at 3.37 and 6 at 3.59 Å) [YN₃S₃ octahedron, angles 80 to 97°]", "Y2": "3 N at 2.53 Å, 3 Zn at 3.02 Å and 9 Y (3 at 3.37 and 6 at 3.59 Å)", "Zn": "6 Y at 3.02 Å [distorted trigonal prism]", "N": "6 Y (3 at 2.40 and 3 at 2.53 Å)", "S": "6 Y at 2.80 Å"}, "shortest_distances_of_other_pairs_Å": {"Zn–Zn": 3.59}, "lowest_mixture_of_other_formulas": [{"formula": "YN", "space_group": "Fm-3m", "share_of_atoms": 0.5, "formation_energy_eV_per_atom": -1.959, "structure_is_from": "the Materials Project"}, {"formula": "Y2ZnS", "space_group": "Cmcm", "share_of_atoms": 0.5, "formation_energy_eV_per_atom": -1.341, "structure_is_from": "Alexandria"}], "energy_above_that_mixture_meV_per_atom": 113}, "notes_on_the_results": {"notes": ["Through its 3 N and 3 S, Y1 shares a face with 1 Y, edges with 9 Y, and corners with 9 Y (Y–N/S–Y 137 to 175°). Through its 3 N, Y2 shares edges with 3 Y, and corners with 9 Y (Y–N–Y 90 to 175°). That count leaves out Zn.", "The formation energy is relative to hcp Y (ferromagnetic in r²SCAN, unlike the real metal; the moments lower that metal by about 40 meV per Y atom), hcp Zn, N₂ molecules and orthorhombic S₈.", "No lower state came from starting with parallel spins.", "Its electrons could fill whole bands, but these overlap the next by at least 1.88 eV."]}, "run_times": {"relaxation_and_ground_state": ["The learned potential PET-MAD, first guess at the structure, which DFT may not use (8 atoms): 10 s on 4 vCPUs (Intel Xeon).", "r²SCAN single point, 5 runs (8 atoms): from 9 s (300 k-points, light settings) to 24 s (300 k-points, spin-polarised, light settings) on 4 vCPUs (Intel Xeon), summing to 86 s.", "r²SCAN relaxation (8 atoms, 363 k-points, 5 steps): 19 s on 4 vCPUs (Intel Xeon).", "r²SCAN single point with band energies (8 atoms, 363 k-points, bands at 125 k-points): 25 s on 4 vCPUs (Intel Xeon).", "Together these used 9.3 vCPU-minutes."]}}